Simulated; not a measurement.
{"formula": "Cu2CdSiS4", "space_group": "Pmn2_1", "property": "relaxed structure and ground state", "method": {"name": "RPBE", "program": "dft", "in_general": "The crystal is relaxed with density functional theory in a plane-wave PAW code, using RPBE, a GGA functional, with spin. DFT starts from a learned potential's guess (PET-MAD or PET-OMat) where that lies near the starting structure, and from the starting structure too where the guess goes far. A few collinear magnetic orders are tried wherever a moment survives, and the relaxation keeps the starting symmetry unless such an order lowers it. All this is at 0 K, for perfectly ordered crystals, without zero-point energy, spin–orbit coupling, a Hubbard U or long-range dispersion forces."}, "structure": {"cell": {"a": 7.761, "b": 6.595, "c": 6.36}, "sites": [["Cu", "4b", 0.2485, 0.1748, 0], ["Cd", "2a", 0, 0.3497, 0.4972], ["Si", "2a", 0, 0.6808, 0.9937], ["S", "2a", 0, 0.3617, 0.9049], ["S", "2a", 0, 0.7081, 0.3351], ["S", "4b", 0.223, 0.8392, 0.8675]], "relaxed_in": "RPBE", "starting_structure": "a calculated one from the Materials Project", "before_relaxation": {"space_group": "Pmn2_1", "cell": {"a": 7.661, "b": 6.495, "c": 6.284}, "sites": [["Cu", "4b", 0.2482, 0.1756, 0], ["Cd", "2a", 0, 0.349, 0.497], ["Si", "2a", 0, 0.6812, 0.993], ["S", "2a", 0, 0.3594, 0.9047], ["S", "2a", 0, 0.7099, 0.3356], ["S", "4b", 0.2239, 0.8411, 0.8655]]}}, "values": {"volume_Å3_per_atom": 20.35, "density_g_per_cm3": 4.04, "formation_energy_eV_per_atom": -0.468, "band_gap_eV": 0.9, "least_direct_gap_eV": 0.9, "magnetic_order": "none"}, "notes_on_the_results": {"notes": ["Relaxed Cu₂CdSiS₄: space group Pmn2_1, 16 atoms in the primitive cell, 20.35 Å³ per atom, 4.04 g/cm³", "Neighbours: Cu has 4 S (2 at 2.35, 1 at 2.37 and 1 at 2.38 Å) [CuS₄ tetrahedron, angles 103 to 113°]. Cd has 4 S (1 at 2.58, 1 at 2.59 and 2 at 2.62 Å) [CdS₄ tetrahedron]. Si has 4 S at 2.18 Å [SiS₄ tetrahedron, angles 105 to 112°]. S1 has 1 Si at 2.18 Å, 2 Cu at 2.37 Å and 1 Cd at 2.59 Å. S2 has 1 Si at 2.18 Å, 2 Cu at 2.35 Å and 1 Cd at 2.58 Å. S3 has 1 Si at 2.18 Å, 2 Cu at 2.35 and 2.38 Å and 1 Cd at 2.62 Å. The shortest Cu–Cd distance is 3.69 Å, Cu–Si 3.79 Å, Cd–Si 3.84 Å and Cu–Cu 3.86 Å.", "Formation energy: −0.468 eV per atom, from fcc Cu (space group Fm-3m), hcp Cd (space group P6_3/mmc), Si (space group Fd-3m) and orthorhombic S₈ (space group Fddd).", "Magnetism: no moments survive from a start with parallel spins.", "Band gap (RPBE): 0.90 eV, direct, at Γ."]}, "run_times": {"this_calculation": ["RPBE single point, 3 runs (16 atoms): from 16 s (36 k-points, spin-polarised) to 20 s (128 k-points) on 4 vCPUs (AMD EPYC), summing to 55 s.", "RPBE relaxation, 2 runs (16 atoms): 18 s (72 k-points, 2 steps) and 21 s (36 k-points, 7 steps) on 4 vCPUs (AMD EPYC).", "RPBE single point with band energies (16 atoms, 72 k-points, bands at 95 k-points): 17 s on 16 vCPUs (Intel Xeon).", "RPBE single point with band energies (16 atoms, 72 k-points, bands at 4 k-points): 14 s on 4 vCPUs (AMD EPYC).", "Together these used 12 vCPU-minutes."]}}